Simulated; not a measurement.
{"formula": "Fe2Ni9Rh", "space_group": "P4/mmm", "property": "relaxed structure and formation energy", "method": {"name": "r²SCAN", "program": "dft", "known_error": "On magnetic metals in our tests, it missed measured formation enthalpies by 0.08 eV per atom and volumes by 2% on average. Its competing phases and elements may have used any of our builds. Put on one zero, their energies agreed within 0.13 meV per atom in nine of ten, but about one magnetic run in fifty ended in another state."}, "notes": ["A learned potential took the relaxation's first steps, and DFT finished it. No distortion of lower symmetry was looked for, except any that an order of spins or orbitals brings, so the crystal may be unstable against one.", "The hull is built from a list of measured and predicted phases of these elements, in the same method. Most of those were relaxed by a learned potential and then loosely by DFT, which in a few left the potential's cell as it was.", "In our tests the cohesive energies of 22 transition metals missed by 0.4 eV per atom on average, and a compound carries its elements' errors in proportion.", "The states at the Fermi level are averaged over about 0.1 eV.", "A label such as Ni1 counts that element's sites, in the structure's order.", "The formation energy is relative to ferromagnetic bcc Fe, ferromagnetic fcc Ni and fcc Rh.", "Our list of phases has no other structure of this formula, so none was compared.", "r²SCAN puts the magnetic metals Cr, Fe and Co too low in energy beside many of their compounds, so one that has been made can seem unstable, most of all where that element is among its competing phases. In our tests, the formation energies of CoSb, Co₂P, Zr₂Co, HfCo₂, FeGe, FeSi and Cr₃Si lay about 0.1 to 0.2 eV per atom above measured ones, but those of Pt's alloys with Cr or Fe (CrPt₃, FePt, FePt₃ and Fe₃Pt) lay about as far below.", "The calculation leaves out spin–orbit coupling, which is strong on Rh, and can change or remove the moments, and with them the order and any gap.", "r²SCAN can give a metal moments that are too large, or that the real one lacks, and can choose the wrong order."], "structure": {"cell": {"a": 3.539, "c": 10.621}, "sites": [["Fe", "2g", 0, 0, 0.3359], ["Ni", "1c", 0.5, 0.5, 0], ["Ni", "2e", 0, 0.5, 0.5], ["Ni", "2h", 0.5, 0.5, 0.3357], ["Ni", "4i", 0, 0.5, 0.1722], ["Rh", "1a", 0, 0, 0]], "relaxed_in": "r²SCAN", "before_relaxation": {"source": "a calculated one from the Alexandria database", "space_group": "P4/mmm", "cell": {"a": 3.57, "c": 10.731}, "sites": [["Fe", "2g", 0, 0, 0.3359], ["Ni", "1c", 0.5, 0.5, 0], ["Ni", "2e", 0, 0.5, 0.5], ["Ni", "2h", 0.5, 0.5, 0.3362], ["Ni", "4i", 0, 0.5, 0.173], ["Rh", "1a", 0, 0, 0]]}}, "values": {"formation_energy_eV_per_atom": -0.072, "energy_above_hull_meV_per_atom": 18, "cohesive_energy_eV_per_atom": 4.79, "band_gap_eV": 0.0, "states_at_fermi_level_per_eV_per_atom": 0.89, "unenhanced_sommerfeld_coefficient_mJ_per_K2_per_mol_of_atoms": 2.09, "density_g_per_cm3": 9.27, "volume_Å3_per_atom": 11.08, "magnetic_order": "ferromagnetic", "kind_of_order_is_decided_in_this_method": true, "net_moment_μB_per_formula_unit": 14.1, "dimensions_of_bonding": 3, "is_polar": false, "nearest_neighbours_Å": {"Fe–Ni": 2.48, "Ni–Ni": 2.48, "Ni–Rh": 2.5}, "neighbours": {"Fe": "12 Ni (8 at 2.48 and 4 at 2.50 Å) [cuboctahedron]", "Ni1": "4 Rh at 2.50 Å and 8 Ni at 2.54 Å [cuboctahedron]", "Ni2": "4 Fe at 2.48 Å and 8 Ni (4 at 2.49 and 4 at 2.50 Å) [cuboctahedron]", "Ni3": "8 Ni (4 at 2.48 and 4 at 2.49 Å) and 4 Fe at 2.50 Å [cuboctahedron]", "Ni4": "8 Ni (2 at 2.48, 4 at 2.50 and 2 at 2.54 Å), 2 Fe at 2.48 Å and 2 Rh at 2.54 Å [cuboctahedron]", "Rh": "12 Ni (4 at 2.50 and 8 at 2.54 Å) [cuboctahedron]"}, "shortest_distances_of_other_pairs_Å": {"Fe–Fe": 3.49, "Rh–Rh": 3.54, "Fe–Rh": 3.57}, "lowest_mixture_of_other_formulas": [{"formula": "Fe2Ni5Rh", "space_group": "Pbam", "share_of_atoms": 0.489, "formation_energy_eV_per_atom": -0.136, "structure_is_from": "Alexandria"}, {"formula": "FeNi8", "space_group": "I4/mmm", "share_of_atoms": 0.4, "formation_energy_eV_per_atom": -0.06, "structure_is_from": "Alexandria"}, {"formula": "Ni4Rh", "space_group": "I4/m", "share_of_atoms": 0.111, "formation_energy_eV_per_atom": -0.002, "structure_is_from": "Alexandria"}], "energy_above_that_mixture_meV_per_atom": 18}, "run_times": {"relaxation_and_ground_state": ["The learned potential PET-OMat, first guess at the structure, which DFT may not use (12 atoms): 8 s on 4 vCPUs (Intel Xeon).", "r²SCAN single point, 5 runs (12 atoms): from 8 s (256 k-points, light settings) to 20 s (100 k-points, spin-polarised) on 4 vCPUs (Intel Xeon), summing to 79 s.", "r²SCAN single point, 10 runs (spin-polarised): from 8 s (24 atoms, 128 k-points, light settings) to 70 s (48 atoms, 64 k-points, light settings) on 16 vCPUs (AMD EPYC), summing to 4.1 min.", "r²SCAN relaxation, 3 runs (spin-polarised): from 13 s (12 atoms, 288 k-points, 4 steps) to 73 s (24 atoms, 144 k-points, 8 steps) on 16 vCPUs (AMD EPYC), summing to 2.1 min.", "r²SCAN single point, 3 runs (24 atoms, 128 k-points, spin-polarised, light settings): 26 to 34 s each on 16 vCPUs, summing to 86 s.", "r²SCAN single point with band energies (12 atoms, 726 k-points, bands at 164 k-points, spin-polarised): 53 s on 16 vCPUs (Intel Xeon).", "Together these used 2.4 vCPU-hours."]}}